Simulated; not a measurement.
{"material": "amorphous B₇₅N₁₆C₉ at 2.434 g/cm³", "family": "covalent amorphous films", "design": {"base": "B", "second": "N", "second_percent": 16, "third": "C", "third_percent": 9, "fourth": null, "fourth_percent": 0, "packing": 85}, "nominal_atomic_percent": {"B": 75.0, "C": 9.0, "N": 16.0}, "method": "One cell of this glass, which learned potentials quenched from the melt and DFT then relaxed. One cell's values scatter about the glass's. Springs hindered gas molecules from forming while it was hot, and where there is Si they also hinder any O from bonding to C or H. The density is an input. So fast a quench leaves far more dangling bonds than a real film has, and the composition may really crystallise or unmix. VASP then calculated the cells in r²SCAN+rVV10 at one k-point, without spin. A cell counts as relaxed if no force is over 0.15 eV/Å. A learned potential proposes how the ions follow a strain or a field, and directions in which it slides are pinned. That can leave one cell's modulus a fifth too high. The moduli are Voigt's averages, an upper bound. Neighbours are counted within 0.4 Å of the sum of their covalent radii but not across four-membered rings, and their means are over the atoms other than hydrogen. The mean bond length averages each kind of bond's median, and leaves out bonds to hydrogen. The formation energy is from the elements' crystals and molecules, whose runs had their own cutoff and k-meshes, with no correction. The electrons' responses are plain r²SCAN's. The spectrum is of independent electrons on a finer mesh, with the empty bands raised by HSE06's shift. The index is at 633 nm, from ε∞ in a finite field, with that spectrum's dispersion. A defect's absorption can pull a cell's index below √ε∞.", "check_against_measurements": {"summary": "Against measurements on deposited films, at their measured densities, this method's mean error, and its root-mean-square error in a change, were: Young's modulus 15% high and 31% (9 cases, and 4 with no value); index 31% high and 76% (10 cases, and 7 with no value); dielectric constant κ 4% low and 23% (13 cases, and 1 with no value). Over amorphous materials of all sorts, they were 1% high and 2% for 50 bond lengths, and 1% high and 13% for 53 coordination numbers. The index did no better than predicting no change. No formation energy or thermal conductivity was compared.", "properties": {"Young's modulus": {"bar": "missed, with an error in a change of 31%, against a bar of 22% and 143% for predicting no change", "least_change_taken_as_resolved": "37%"}, "dielectric constant κ": {"bar": "missed, with an error in a change of 23%, against a bar of 15% and 40% for predicting no change", "least_change_taken_as_resolved": "27%"}, "mean bond length": {"bar": "missed, with an error in a change of 2.7% among films, against a bar of 2% and 22% for predicting no change", "least_change_taken_as_resolved": "4%"}, "mean coordination number": {"bar": "missed, with an error in a change of 13% (15% among films), against a bar of 10% and 69% for predicting no change", "least_change_taken_as_resolved": "17%"}}, "failed": {"refractive index": "an error in a change of 76%, against a bar of 3.5% and 18% for predicting no change"}}, "atoms_in_the_cell": {"B": 76, "C": 9, "N": 16}, "density_g_per_cm3": 2.434, "youngs_modulus_gpa": 334.157, "mean_coordination": 4.693, "mean_bond_length_angstrom": 1.704, "formation_energy_ev_per_atom": -0.068, "pressure_gpa": -5.909, "bulk_modulus_gpa": 180.933, "shear_modulus_gpa": 140.144, "hse06_gap_between_levels_at_gamma_ev": 0.773, "failures": ["It gave no response to a field. Its ε∞ was very uneven or far too large, as a level in the gap can make it, and is left out."], "structure_from_the_learned_potential": {"cubic_cell_side_angstrom": 9.233, "positions_angstrom": {"B": [[2.366, 8.44, 6.207], [0.983, 1.051, 1.666], [0.613, 7.148, 1.862], [5.813, 4.178, 1.137], [6.199, 5.288, 5.557], [5.988, 9.021, 9.232], [4.41, 8.498, 2.971], [8.403, 7.93, 1.391], [7.186, 1.615, 0.564], [1.674, 5.351, 3.828], [8.552, 4.353, 2.341], [0.48, 1.492, 4.648], [3.194, 3.09, 2.046], [1.676, 8.078, 3.045], [8.555, 4.221, 4.192], [3.137, 0.859, 4.52], [0.672, 5.457, 2.468], [8.902, 3.414, 7.17], [8.519, 0.657, 1.341], [2.241, 7.641, 1.34], [9.054, 2.493, 1.888], [3.419, 5.805, 3.216], [7.293, 3.46, 9.193], [3.936, 3.747, 8.25], [6.687, 6.324, 3.639], [5.59, 8.786, 1.82], [3.006, 6.21, 6.947], [7.398, 1.527, 2.291], [1.584, 5.789, 1.073], [5.792, 1.299, 1.591], [7.309, 7.763, 8.953], [6.585, 3.567, 7.605], [0.954, 2.051, 3.105], [6.847, 7.532, 2.34], [7.328, 6.635, 0.93], [2.092, 3.579, 8.091], [4.592, 7.81, 5.421], [5.831, 7.447, 0.729], [4.831, 5.4, 7.804], [1.692, 1.826, 5.97], [1.756, 9.142, 0.558], [2.647, 2.264, 3.43], [1.422, 2.944, 4.604], [1.53, 0.543, 3.399], [2.389, 6.89, 4.215], [9.091, 5.07, 5.672], [7.43, 3.147, 3.285], [5.732, 3.593, 3.45], [2.399, 4.795, 2.291], [0.894, 5.474, 8.044], [1.63, 8.01, 7.587], [0.504, 1.019, 7.807], [5.979, 1.902, 3.255], [8.503, 6.858, 4.581], [6.73, 4.748, 2.604], [5.299, 1.28, 7.324], [4.559, 6.585, 0.052], [0.669, 6.77, 3.626], [7.466, 1.397, 6.395], [7.755, 0.258, 8.944], [8.149, 9.208, 4.343], [4.731, 5.493, 4.145], [7.868, 2.763, 4.993], [5.524, 0.969, 4.655], [7.718, 9.045, 2.698], [4.486, 4.915, 0.334], [8.967, 3.784, 0.681], [3.88, 3.763, 5.565], [7.486, 4.939, 1.051], [4.89, 2.756, 2.009], [7.518, 5.834, 7.363], [2.83, 3.814, 0.52], [3.27, 6.14, 1.426], [4.851, 8.089, 7.147], [8.082, 8.301, 6.708], [5.765, 2.587, 0.359]], "C": [[5.187, 4.183, 4.833], [3.381, 4.563, 6.916], [7.736, 5.492, 4.841], [2.948, 2.642, 4.993], [8.287, 0.467, 7.427], [1.191, 4.531, 0.019], [1.028, 2.503, 7.391], [3.233, 7.445, 2.748], [8.893, 5.005, 7.204]], "N": [[8.215, 8.126, 5.269], [3.071, 7.245, 5.559], [7.533, 7.274, 7.543], [6.218, 5.057, 7.197], [7.594, 2.917, 6.545], [1.734, 6.59, 7.676], [4.29, 6.864, 7.814], [5.531, 6.565, 4.809], [8.243, 1.327, 5.004], [5.931, 1.205, 6.006], [4.48, 9.128, 4.354], [5.145, 0.007, 8.003], [2.434, 0.502, 5.761], [0.863, 4.363, 4.723], [5.198, 2.649, 8.093], [1.315, 9.152, 8.456]]}}, "structure_relaxed_by_dft": {"cubic_cell_side_angstrom": 9.233, "positions_angstrom": {"B": [[2.326, 8.454, 6.217], [0.987, 1.078, 1.66], [0.617, 7.133, 1.882], [5.769, 4.176, 1.187], [6.228, 5.267, 5.513], [5.984, 9.045, 0.031], [4.399, 8.495, 2.98], [8.404, 7.901, 1.423], [7.156, 1.587, 0.52], [1.696, 5.35, 3.835], [8.558, 4.344, 2.338], [0.449, 1.515, 4.673], [3.169, 3.144, 2.081], [1.678, 8.087, 3.047], [8.567, 4.172, 4.147], [3.126, 0.856, 4.543], [0.662, 5.465, 2.49], [8.885, 3.389, 7.167], [8.515, 0.585, 1.338], [2.221, 7.64, 1.327], [8.983, 2.508, 1.957], [3.406, 5.831, 3.224], [7.332, 3.425, 9.181], [3.943, 3.782, 8.112], [6.742, 6.317, 3.659], [5.631, 8.744, 1.87], [3.023, 6.234, 6.923], [7.396, 1.511, 2.255], [1.57, 5.766, 1.076], [5.787, 1.237, 1.587], [7.365, 7.774, 8.957], [6.63, 3.576, 7.557], [1.011, 2.066, 3.097], [6.838, 7.458, 2.328], [7.352, 6.62, 0.921], [1.799, 3.301, 8.574], [4.576, 7.855, 5.428], [5.859, 7.421, 0.742], [4.9, 5.429, 7.725], [1.733, 1.886, 6.075], [1.741, 9.157, 0.561], [2.654, 2.344, 3.507], [1.421, 2.978, 4.685], [1.522, 0.535, 3.392], [2.411, 6.909, 4.235], [9.109, 5.17, 5.609], [7.417, 3.079, 3.217], [5.701, 3.618, 3.324], [2.38, 4.809, 2.282], [0.865, 5.46, 7.987], [1.617, 7.995, 7.593], [0.43, 0.934, 7.82], [5.98, 1.906, 3.249], [8.506, 6.826, 4.598], [6.759, 4.763, 2.587], [5.294, 1.282, 7.302], [4.597, 6.591, 9.231], [0.693, 6.763, 3.657], [7.456, 1.389, 6.368], [7.725, 0.265, 8.914], [8.065, 9.174, 4.332], [4.713, 5.549, 4.164], [7.897, 2.764, 4.964], [5.505, 0.997, 4.635], [7.646, 9.014, 2.664], [4.466, 4.917, 0.367], [8.901, 3.825, 0.701], [3.962, 3.81, 5.541], [7.501, 4.935, 1.054], [4.865, 2.662, 1.938], [7.591, 5.811, 7.371], [3.047, 3.703, 0.466], [3.26, 6.134, 1.415], [4.842, 8.138, 7.147], [8.074, 8.282, 6.703], [5.786, 2.63, 0.296]], "C": [[5.216, 4.191, 4.745], [3.611, 4.65, 6.865], [7.7, 5.458, 4.769], [2.968, 2.689, 5.07], [8.228, 0.449, 7.391], [1.052, 4.595, 0.026], [0.945, 2.44, 7.509], [3.214, 7.453, 2.751], [8.913, 4.983, 7.108]], "N": [[8.181, 8.101, 5.266], [3.074, 7.278, 5.568], [7.631, 7.241, 7.587], [6.285, 5.072, 7.152], [7.596, 2.91, 6.503], [1.732, 6.561, 7.656], [4.31, 6.895, 7.803], [5.512, 6.596, 4.827], [8.245, 1.29, 4.984], [5.919, 1.209, 5.984], [4.421, 9.159, 4.355], [5.149, 0.036, 8.02], [2.363, 0.53, 5.771], [0.887, 4.39, 4.737], [5.192, 2.681, 8.039], [1.248, 9.101, 8.471]]}}, "run_times": ["melt and quenches on learned NEPs in LAMMPS, and an anneal on PET-MAD-S 1.6, 6 runs (99 to 101 atoms): 5,002 to 5,908 s each on 4 vCPUs (AMD EPYC).", "r²SCAN+rVV10 relaxation in VASP, 6 runs (99 to 101 atoms): 378 to 1,131 s each on 16 vCPUs (AMD EPYC, Intel Xeon).", "r²SCAN response to a field in VASP, 4 runs (99 to 101 atoms): 608 to 1,146 s each on 16 vCPUs (AMD EPYC).", "r²SCAN+rVV10 force constants in VASP, 4 runs (99 to 101 atoms): 319 to 870 s each on 16 vCPUs (AMD EPYC, Intel Xeon).", "r²SCAN+rVV10 elastic constants in VASP, 5 runs (99 to 101 atoms): 603 to 1,013 s each on 16 vCPUs (AMD EPYC).", "HSE06 levels in VASP, 4 runs (99 to 101 atoms): 46 to 69 s each on 16 vCPUs (AMD EPYC).", "r²SCAN optical spectrum in VASP, 4 runs (99 to 101 atoms): 143 to 463 s each on 16 vCPUs (AMD EPYC, Intel Xeon).", "a step, with no result: 3,221 s on 16 vCPUs (Intel Xeon).", "r²SCAN+rVV10 elastic constants in VASP, with no result: 415 s on 16 vCPUs (AMD EPYC)."]}